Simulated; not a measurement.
{"formula": "ZrSiS", "space_group": "P4/nmm", "property": "the elastic constants, and the bulk, shear and Young's moduli, in HSE06", "method": {"name": "small strains in HSE06, starting from the crystal as relaxed in HSE06", "program": "dft", "run_in": "HSE06", "as_run": ["The DFT code strained the relaxed crystal in HSE06. Its stresses are corrected for a coarse k-mesh by runs of r²SCAN. r²SCAN has next to no gap there, so a second coarse mesh checks that correction."], "in_general": "The crystal is relaxed in HSE06, with D3 dispersion if its ground state is in HSE06+D3 or has layers, chains or molecules, and strained slightly along each independent direction, in its magnetic order. Each cell's atoms are relaxed on a coarse k-mesh, and r²SCAN's change of stress on a fine one corrects for that, except in magnetic, correlated or nearly gapless insulators. The moduli are Hill's means at 0 K. The DFT code relaxes the crystal and each strained cell's atoms, and gives the stresses. Our own scripts combine them and fit the constants."}, "values": {"bulk_modulus_in_HSE06_in_GPa": 141, "shear_modulus_in_HSE06_in_GPa": 102, "Young's_modulus_in_HSE06_in_GPa": 246}, "structure": {"origin_choice": 2, "cell": {"a": 3.544, "c": 8.037}, "sites": [["Zr", "2c", 0.25, 0.25, 0.2703], ["Si", "2a", 0.75, 0.25, 0], ["S", "2c", 0.25, 0.25, 0.6215]], "relaxed_in": "HSE06", "starting_structure": "a measured one from the Crystallography Open Database"}, "notes_on_the_results": {"notes": ["The DFT code strained the relaxed crystal in HSE06. Its stresses are corrected for a coarse k-mesh by runs of r²SCAN. r²SCAN has next to no gap there, so a second coarse mesh checks that correction.", "Elastic constants in GPa (atoms relaxed under strains of about 2%, x along a and y in the plane of a and b): C₁₁ = 281, C₁₂ = 74.7, C₁₃ = 80.2, C₃₃ = 238, C₄₄ = 95.1, C₆₆ = 135.", "A polycrystal, by Hill's mean: bulk modulus 141 GPa, shear modulus 102 GPa, Young's modulus 246 GPa, Poisson's ratio 0.21.", "With 144 k-points on the coarse mesh in place of 147, the bulk and shear moduli are 141 and 102 GPa, and single strains' stiffnesses move by up to 2%.", "Held at HSE06's lattice and not its own, and with its atoms relaxed, r²SCAN gives a bulk modulus of 145 GPa and a shear modulus of 101 GPa."], "on_the_method": {"caveats": ["With 144 k-points on the coarse mesh in place of 147, the bulk and shear moduli are 141 and 102 GPa, and single strains' stiffnesses move by up to 2%."]}}, "run_times": {"this_calculation": ["r²SCAN relaxation in a fixed cell for the elastic constants, 5 runs (6 atoms, 3,249 k-points): from 22 s (3 steps) to 55 s (5 steps) on 16 vCPUs, summing to 2.8 min.", "HSE06 relaxation in a fixed cell for the elastic constants, 4 runs (6 atoms, 147 k-points): from 33 s to 84 s (both of those: 3 steps) on 16 vCPUs, summing to 3.7 min.", "r²SCAN single point for the elastic constants, 8 runs (6 atoms): from 5 s (147 k-points) to 8 s (144 k-points) on 4 vCPUs (Intel Xeon), summing to 49 s.", "r²SCAN single point for the elastic constants, 4 runs (6 atoms, 3,249 k-points): 6 to 13 s each on 16 vCPUs (AMD EPYC), summing to 35 s.", "HSE06 single point for the elastic constants, 4 runs (6 atoms, 144 k-points): 17 to 38 s each on 16 vCPUs, summing to 2.1 min.", "Together these used 2.5 vCPU-hours."]}}